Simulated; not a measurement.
{"formula": "Pd(NO3)2", "space_group": "P2_1/c", "property": "Seebeck coefficient against doping and temperature", "of": {"carriers": "electrons"}, "method": {"name": "Boltzmann equation at a constant relaxation time, on HSE06's bands with spin–orbit coupling, as our own script fitted them to its levels and r²SCAN's", "program": "The DFT code and BoltzTraP2 26.3.1", "known_error": "In our only tests with gaps over 1 eV in r²SCAN, on three oxides and TiCoSb, whose gaps reach 2.2 eV, it fell short of all 14 measured coefficients, typically by a third."}, "notes": ["BoltzTraP2 interpolated the bands from 219 k-points that symmetry leaves distinct, and misses further points near the edges by about 1 meV.", "Each mass is that of one parabolic band with as many electrons and the same conductivity or Seebeck coefficient.", "The values without an axis are for grains of all orientations side by side. In so low a symmetry the axes are the conductivity's principal ones, which are found anew at each doping and temperature.", "While one sign of carrier conducts, the coefficient depends on how the relaxation time changes with energy, and not on its length. The second set of values has scattering in proportion to the density of states, which in doped crystals missed measurements by more, nearly always falling short, and sometimes had the wrong sign.", "Doping only moves the Fermi level in the static crystal's bands, which is crude at 10²¹ per cm³. Phonon drag and polarons are left out, and whether the crystal can be so doped or so heated isn't calculated.", "The remaining notes are on the crystal's structure and ground state.", "In our tests on compounds of Rh, Ir, Pd, Pt or Au with oxygen or a halogen, the gap in r²SCAN+rVV10 was typically 30 to 50% narrower than HSE06's, which may itself be too wide."], "caution": "Some of these results are doubtful; see the notes after them.", "structure": {"cell": {"a": 4.61, "b": 5.93, "c": 8.138, "beta": 108.53}, "sites": [["Pd", "2a", 0, 0, 0], ["N", "4e", 0.2939, 0.1848, 0.328], ["O", "4e", 0.031, 0.1935, 0.2099], ["O", "4e", 0.3315, 0.1919, 0.9614], ["O", "4e", 0.5015, 0.0684, 0.3171]], "relaxed_in": "r²SCAN+rVV10", "starting_structure": "a calculated one from the Materials Project"}, "values": {"net_doping_per_cm3": [1e+18, 1e+19, 1e+20, 1e+21], "seebeck_coefficient_microvolt_per_K": {"300 K": [-810, -611, -412, -211], "600 K": [-844, -645, -446, -246], "900 K": [-854, -656, -458, -256]}, "seebeck_coefficient_with_scattering_by_density_of_states_microvolt_per_K": {"300 K": [-802, -604, -405, -206], "600 K": [-854, -656, -458, -259], "900 K": [-871, -673, -475, -275]}, "seebeck_coefficient_by_axis_microvolt_per_K": {"best conducting": {"300 K": [-808, -609, -410, -208], "600 K": [-840, -641, -443, -242], "900 K": [-852, -653, -454, -253]}, "second": {"300 K": [-811, -612, -414, -213], "600 K": [-848, -650, -451, -251], "900 K": [-859, -660, -462, -261]}, "third": {"300 K": [-841, -643, -444, -247], "600 K": [-857, -659, -460, -258], "900 K": [-859, -663, -464, -262]}}, "conductivity_over_relaxation_time_1e18_per_ohm_m_s": {"300 K": [0.002, 0.02, 0.2, 1.9], "600 K": [0.0014, 0.014, 0.14, 1.4], "900 K": [0.0011, 0.011, 0.11, 1.1]}, "conductivity_over_relaxation_time_by_axis_1e18_per_ohm_m_s": {"best conducting": {"300 K": [0.0038, 0.038, 0.38, 3.7], "600 K": [0.0027, 0.027, 0.27, 2.5], "900 K": [0.002, 0.02, 0.2, 1.9]}, "second": {"300 K": [0.002, 0.02, 0.2, 2.0], "600 K": [0.0015, 0.015, 0.15, 1.4], "900 K": [0.0012, 0.012, 0.12, 1.2]}, "third": {"300 K": [0.0002, 0.002, 0.02, 0.2], "600 K": [0.00017, 0.0017, 0.017, 0.17], "900 K": [0.00014, 0.0014, 0.014, 0.14]}}, "fermi_level_above_the_conduction_band_bottom_eV": {"300 K": [-0.2, -0.14, -0.08, -0.01], "600 K": [-0.43, -0.31, -0.19, -0.07], "900 K": [-0.68, -0.5, -0.32, -0.13]}, "conductivity_mass_in_electron_masses": {"300 K": [14, 14, 14, 14], "600 K": [19, 19, 20, 20], "900 K": [25, 25, 25, 26]}, "seebeck_mass_in_electron_masses": {"300 K": [12, 12, 11, 11], "600 K": [7.5, 7.5, 7.5, 7.1], "900 K": [5.5, 5.5, 5.4, 5.1]}, "highest_power_factor_over_relaxation_time_1e10_W_per_m_K2_s": {"300 K": 8.7, "600 K": 8.4, "900 K": 7.1}, "doping_at_that_power_factor_per_cm3": {"300 K": 1e+21, "600 K": 1e+21, "900 K": 1e+21}, "seebeck_coefficient_at_that_power_factor_microvolt_per_K": {"300 K": -211, "600 K": -246, "900 K": -256}, "gap_of_these_bands_eV": 3.54}, "ground_state": {"method": "r²SCAN+rVV10", "program": "dft", "energy_above_hull_meV_per_atom": 0, "magnetic_order": "none"}, "notes_on_the_results": {"notes": ["The electrons are so heavy that they may hop rather than move in bands, which the calculation assumes.", "The bands are r²SCAN's, corrected by a fit to HSE06's own levels at 41 k-points. Near the edges the fit misses a point that is left out of it by about 2 meV, on average.", "The bands have a gap of 3.54 eV, against a gap of 1.83 eV in r²SCAN with spin–orbit coupling.", "Within 0.3 eV of their bottom, the conduction bands have minima at the zone-boundary point k = (0.5, 0, 0) (one valley) and at the zone-boundary point k = (0.5, 0.5, 0) (one valley, 0.09 eV higher). Here k is in the reciprocal axes of the conventional cell. Valleys with a barrier of under 15 meV between them count as one.", "The highest power factor is sought among the dopings of 10¹⁷ to 10²¹ per cm³ that give the coefficient the carriers' own sign, and leave the Fermi level within 0.5 eV of the gap. At 300, 600 and 900 K it is still rising at one of those limits."]}, "run_times": {"this_property": ["r²SCAN single point (18 atoms, 54 k-points): 7 s on 4 vCPUs (AMD EPYC).", "r²SCAN single point (18 atoms, 200 k-points): 8 s on 16 vCPUs (AMD EPYC).", "r²SCAN single point with band energies (18 atoms, 54 k-points, bands at 101 k-points): 7 s on 16 vCPUs (AMD EPYC).", "r²SCAN single point with band energies (18 atoms, 54 k-points, bands at 11 k-points): 6 s on 4 vCPUs (AMD EPYC).", "r²SCAN+SOC single point with band energies, 5 runs (18 atoms, 54 k-points): from 13 s (bands at 10 k-points) to 46 s (bands at 96 k-points) on 16 vCPUs (AMD EPYC), summing to 2.4 min.", "Gaussian-process model of a hybrid's correction to the bands, 3 runs: 1 s each on 4 vCPUs (Intel Xeon), summing to 3 s.", "HSE06+SOC single point with band energies, 2 runs (18 atoms, 24 k-points, light settings): 98 s (bands at 12 k-points) and 1.8 min (bands at 18 k-points) on 16 vCPUs (AMD EPYC).", "BoltzTraP2, band interpolation and Boltzmann transport (18 atoms, 11 bands, 219 irreducible k-points): 5 s on 4 vCPUs (AMD EPYC).", "BoltzTraP2, band interpolation and search for valleys (18 atoms, 11 bands, 219 irreducible k-points): 2 s on 4 vCPUs (Intel Xeon).", "Together these used 98 vCPU-minutes."]}}